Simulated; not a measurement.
{"formula": "LaOSe", "space_group": "I4/mmm", "property": "relaxed structure and formation energy", "method": {"name": "r²SCAN", "program": "dft", "known_error": "On oxides and halides in our tests, it missed measured formation enthalpies by 0.07 eV per atom and volumes by 1% on average. Its competing phases and elements may have used any of our builds. Put on one zero, their energies agreed within 0.13 meV per atom in nine of ten, but about one magnetic run in fifty ended in another state."}, "notes": ["A learned potential took the relaxation's first steps, and DFT finished it. No distortion of lower symmetry was looked for, except any that an order of spins or orbitals brings, so the crystal may be unstable against one.", "The hull is built from a list of measured and predicted phases of these elements, in the same method. Most of those were relaxed by a learned potential and then loosely by DFT, which in a few left the potential's cell as it was.", "The states at the Fermi level are averaged over about 0.1 eV.", "The formation energy is relative to double hcp La, O₂ molecules and trigonal Se."], "values": {"formation_energy_eV_per_atom": -2.737, "energy_above_hull_meV_per_atom": 130, "cohesive_energy_eV_per_atom": 5.84, "band_gap_eV": 0.0, "states_at_fermi_level_per_eV_per_atom": 0.14, "unenhanced_sommerfeld_coefficient_mJ_per_K2_per_mol_of_atoms": 0.33, "density_g_per_cm3": 6.01, "volume_Å3_per_atom": 21.56, "magnetic_order": "none", "dimensions_of_bonding": 3, "is_polar": false, "nearest_neighbours_Å": {"La–O": 2.42, "Se–Se": 3.0}, "neighbours": {"La": "4 O at 2.42 Å and 4 Se at 3.22 Å [distorted LaO₄Se₄ cube]", "O": "4 La at 2.42 Å", "Se": "4 Se at 3.00 Å and 4 La at 3.22 Å"}, "shortest_distances_of_other_pairs_Å": {"La–La": 3.8}, "lowest_mixture_of_other_formulas": [{"formula": "La4O4Se3", "space_group": "Amm2", "share_of_atoms": 0.917, "formation_energy_eV_per_atom": -3.128, "structure_is_from": "the Materials Project"}, {"formula": "Se", "share_of_atoms": 0.083}], "energy_above_that_mixture_meV_per_atom": 130}, "structure": {"cell": {"a": 4.24, "c": 14.391}, "sites": [["La", "4e", 0, 0, 0.1687], ["O", "4d", 0, 0.5, 0.25], ["Se", "4c", 0, 0.5, 0]], "relaxed_in": "r²SCAN", "before_relaxation": {"source": "a calculated one from the Alexandria database", "space_group": "I4/mmm", "cell": {"a": 4.246, "c": 14.447}, "sites": [["La", "4e", 0, 0, 0.1689], ["O", "4d", 0, 0.5, 0.25], ["Se", "4c", 0, 0.5, 0]]}}, "notes_on_the_results": {"notes": ["Through its 4 O and 4 Se, La shares a face with 1 La, edges with 8 La, and corners with 4 La.", "Another structure of this formula, one built by analogy with a form of LaOS, in space group Cmce, lies 101 meV per atom below the crystal. That structure has a formation energy of −2.838 eV per atom and 21.0 Å³ per atom, and is listed with 12 atoms in its primitive cell. On its own mesh of k-points, that structure's gap is 0.9 eV in r²SCAN (a full calculation, which looks between those k-points, may find it up to 1 eV narrower, or closed).", "No lower state came from starting with parallel spins. The first, coarse run had moments, which died in the relaxation."]}, "run_times": {"relaxation_and_ground_state": ["The learned potential PET-MAD, first guess at the structure, which DFT may not use (6 atoms): 7 s on 4 vCPUs (AMD EPYC).", "r²SCAN single point, 5 runs (6 atoms): from 9 s (64 k-points, spin-polarised) to 15 s (800 k-points) on 4 vCPUs (Intel Xeon), summing to 56 s.", "r²SCAN relaxation, 2 runs (6 atoms, 400 k-points, spin-polarised, 6 steps): 15 to 18 s each on 16 vCPUs (Intel Xeon).", "r²SCAN single point with band energies (6 atoms, 400 k-points, bands at 172 k-points): 19 s on 4 vCPUs (Intel Xeon).", "Together these used 14 vCPU-minutes."]}}